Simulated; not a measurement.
{"formula": "KMgRuCl6", "space_group": "P312", "property": "refractive index and optical absorption", "method": {"name": "r²SCAN+rVV10 by independent particles, moved to HSE06's gap, without excitons, local fields, phonons or spin–orbit coupling", "program": "dft", "known_error": "We have no test on magnets, and in our tests on 54 other crystals with direct gaps over 1.2 eV, it missed the refractive index measured below the gap by 3% on average."}, "notes": ["The onsets share the error of HSE06's gap. In our one test on a magnet of a 4d or 5d metal HSE06's gap was about 2 eV wider than the measured one, and in 44 magnetic insulators of 3d metals it missed by 0.7 eV on average.", "The remaining notes are on the crystal's structure and ground state.", "Without a U, the gap in r²SCAN+rVV10 of a compound with moments on an open d shell can be several times too narrow.", "r²SCAN+rVV10 can choose the wrong magnetic order, or give one to a crystal that really has none."], "caution": "Some of these results are doubtful; see the notes after them.", "values": {"refractive_index_at_long_wavelengths": 1.79, "electronic_permittivity": 3.2, "refractive_index_at_589_nm": 1.86, "refractive_index_at_589_nm_by_polarisation": {"across c": 1.89, "along c": 1.81}, "birefringence_at_long_wavelengths": 0.041, "birefringence_at_589_nm": 0.091, "abbe_number": null, "onset_of_direct_absorption_at_1_per_μm_eV": 2.2, "onset_above_band_gap_eV": 0.04, "onset_of_direct_absorption_at_10_per_μm_eV": 4.21, "direct_absorption_at_589_nm_per_μm": 0, "efficiency_of_an_ideal_solar_cell_0.5_μm_thick_by_direct_absorption_percent": 9.1}, "structure": {"cell": {"a": 6.279, "c": 6.85}, "sites": [["K", "1a", 0, 0, 0], ["Mg", "1d", "1/3", "2/3", 0.5], ["Ru", "1f", "2/3", "1/3", 0.5], ["Cl", "6l", 0.3731, 0.014, 0.2983]], "relaxed_in": "r²SCAN+rVV10", "starting_structure": "a calculated one from the Alexandria database"}, "ground_state": {"method": "r²SCAN+rVV10", "program": "dft", "energy_above_hull_meV_per_atom": 29, "magnetic_order": "antiferromagnetic", "kind_of_order_is_decided_in_this_method": false}, "notes_on_the_results": {"notes": ["Every transition is moved up by 1.51 eV, which makes the least direct gap 2.18 eV, as in HSE06. That is also its band gap, to within 0.02 eV.", "The transition across r²SCAN+rVV10's least direct gap is forbidden or nearly so: its Kane energy 2|p|²/m is under 0.01 eV. No transition at that point up to 3.0 eV higher has a mean Kane energy of 1 eV.", "Some polarisation reaches 1 per μm at 2.19 eV, but from 2.84 to 3.29 eV none does, and only at 3.96 eV do they all. By axis, it is first reached at 2.20 eV across c and 3.94 eV along c. In between, the strongest absorption falls back to 0.00 per μm, at 3.00 eV.", "Up to 9 eV, the mean ε₂, smoothed by 0.1 eV, has peaks of 0.95 at 4.3 eV, 1.1 at 4.8 eV, 3.7 at 6.2 eV and 3.4 at 7.6 eV.", "The mean index rises by 0.0410 from 656 to 486 nm, for an Abbe number of 21.1, which doesn't count, since the crystal absorbs at or near those wavelengths.", "Sunlight (AM1.5G) offers 11.3 mA/cm² above the band gap of 2.16 eV, of which a film 500 nm thick on a mirror, with no reflection at its front, absorbs 5.4. With only the radiative loss of a perfect absorber with that gap, a film's efficiency would be 9.1%. That is as uncertain as the absorption near the edge.", "The shift exceeds the gap that it corrects, so the strength of the absorption near the edge is uncertain. Where that absorption is strong, the index is uncertain too, even at long wavelengths. In a magnet one shift for all transitions is crude, and those within an ion's own shell, which colour many such crystals, are missing. Its magnetic order, with its orbitals, has less symmetry than the given structure, and so adds to any difference between polarisations. Domains, or warmth, would average that part out.", "The order of its spins splits polarisations that the given structure makes alike, so the spread of the onsets is unsure, and the birefringence may owe something to that order.", "A weaker band lies below the main absorption, and the onset at 1 per μm may be either's.", "The remaining notes are on the crystal's structure and ground state.", "The magnetic order is undecided, since the lowest states are too close to rank with confidence.", "In its magnetic order, a distortion strains the crystal by up to 0.4% and shifts atoms by up to 0.03 Å, which is averaged out in the structure that is given.", "The ground state leaves out spin–orbit coupling, which is strong on Ru, and can change or remove the moments, and with them the order and any gap."]}, "run_times": {"this_property": ["HSE06 single point with band energies (36 atoms, 9 k-points, bands at 6 k-points, spin-polarised): 5.5 min on 32 vCPUs (Intel Xeon).", "r²SCAN+rVV10 single point with independent-particle optics (36 atoms, 48 k-points, 342 bands, k·p interpolation between the k-points, spin-polarised): 3.8 min on 16 vCPUs (AMD EPYC).", "r²SCAN+rVV10 single point with independent-particle optics (36 atoms, 48 k-points, 1 k-point for the optics, 74 empty bands, spin-polarised): 8.0 min on 16 vCPUs (Intel Xeon).", "Together these used 6.1 vCPU-hours."]}}